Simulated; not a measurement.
{"formula": "La3Ni2B2N3", "space_group": "I4/mmm", "property": "pair of antisites", "of": {"defect": "B and Ni on each other's sites", "charge": 0}, "method": {"name": "r²SCAN supercell, relaxed in a fixed cell", "program": "dft", "known_error": "It wasn't checked against measurement; in our tests larger cells changed it by up to 0.52 eV, and may change it by more where the two atoms aren't neighbours or leave their sites."}, "notes": ["Two nearby atoms of unlike elements, from among B, La and Ni, were exchanged in a supercell of 90 atoms that repeats every 11.3 Å, and all atoms were relaxed in the fixed cell.", "An element's sites are numbered in the order in which the structure lists them."], "values": {"energy_to_exchange_two_nearby_atoms_eV": 1.98}, "structure": {"cell": {"a": 3.761, "c": 19.882}, "sites": [["La", "2a", 0, 0, 0], ["La", "4e", 0, 0, 0.3691], ["Ni", "4d", 0, 0.5, 0.25], ["B", "4e", 0, 0, 0.2006], ["N", "2b", 0, 0, 0.5], ["N", "4e", 0, 0, 0.1279]], "relaxed_in": "r²SCAN", "starting_structure": "a measured one from the Crystallography Open Database"}, "ground_state": {"method": "r²SCAN", "program": "dft", "energy_above_hull_meV_per_atom": 14, "magnetic_order": "none"}, "notes_on_the_results": {"notes": ["The cheapest pair that stays exchanged is B–Ni (2.12 Å), whose exchange takes 1.98 eV.", "The mean distance to the atoms that were nearest to each site goes from 1.45 to 1.92 Å with Ni on B's site (1 N) and from 2.12 to 1.94 Å with B on Ni's site (1 Ni and 3 B, which end at 1.75 to 2.07 Å). The distances that shorten by 0.4 Å or more, to under 3.6 Å, are 2 B–Ni from 3.31 to 2.74 Å, 2 B–Ni from 3.76 to 3.31 Å and 1 B–B from 3.76 to 3.32 Å.", "A learned potential (PET-OMat) gave DFT its first guesses, and found no other low minimum by pushing the atoms around this pair, leaving aside any in which it goes back. Also relaxed: La2–Ni (4.83 Å), 4.38 eV higher. La2–Ni (3.02 Å), B–La2 (3.35 Å) and B–La2 (3.00 Å) don't count, since on relaxing one of the two atoms goes back to its own site. Further pairs were relaxed only with that potential, which puts B–La2 (5.04 Å), La1–Ni (5.31 Å) and B–La1 (3.99 Å) higher, though it can misrank them."]}, "run_times": {"this_property": ["The learned potential PET-OMat, relaxations of a supercell with an antisite pair, 2 runs (90 atoms): 2.0 min (6 defect positions) and 2.0 min (2 defect positions) on 16 vCPUs (AMD EPYC).", "r²SCAN relaxation in a fixed cell, 8 runs (90 atoms, 16 k-points): from 1.8 min (5 steps) to 7.5 min (14 steps) on 16 vCPUs (Intel Xeon), summing to 32 min.", "r²SCAN single point, 14 runs (90 atoms): from 60 s (16 k-points, spin-polarised) to 8.6 min (5×5×5 k-mesh) on 16 vCPUs, summing to 52 min.", "r²SCAN single point, 2 runs (10 atoms): 10 s (144 k-points) and 30 s (1,125 k-points) on 4 vCPUs (Intel Xeon).", "Together these used 24 vCPU-hours.", "Its runs, timed or not, include those on the perfect crystal."]}}